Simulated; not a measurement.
{"formula": "K2AgCuBr5", "space_group": "Cmc2_1", "property": "magnetic ground state among collinear orders", "method": {"name": "r²SCAN+U+rVV10 (U = 3 eV on Cu)", "program": "dft", "known_error": "It can choose the wrong order, or give one to a crystal that really has none, and on three antiferromagnets of divalent Cu in our tests, r²SCAN with a U made the strongest coupling 1.3 to 1.9 times the measured one. Its competing phases and elements may have used any of our builds. Put on one zero, their energies agreed within 0.13 meV per atom in nine of ten, but about one magnetic run in fifty ended in another state."}, "notes": ["The moments are spins alone, and a site's is that within a sphere whose radius is about 0.4 of its atom's shortest bond.", "A label such as Br1 counts that element's sites, in the structure's order."], "caution": "Some of these results are doubtful; see the notes after them.", "structure": {"cell": {"a": 4.195, "b": 19.016, "c": 12.798}, "sites": [["K", "4a", 0, 0.1244, 0], ["K", "4a", 0, 0.1216, 0.3674], ["Ag", "4a", 0, 0.2107, 0.7031], ["Cu", "4a", 0, 0.4372, 0.1015], ["Br", "4a", 0, 0.0423, 0.6879], ["Br", "4a", 0, 0.295, 0.3409], ["Br", "4a", 0, 0.3086, 0.0567], ["Br", "4a", 0, 0.3554, 0.6843], ["Br", "4a", 0, 0.5005, 0.9402]], "relaxed_in": "r²SCAN+U+rVV10 (U = 3 eV on Cu)", "starting_structure": "a calculated one from the Alexandria database"}, "values": {"magnetic_order": "antiferromagnetic", "kind_of_order_is_decided_in_this_method": true, "net_moment_μB_per_formula_unit": 0.0, "site_moments_μB": {"Ag": [0.14, -0.14], "Cu": [0.3, -0.3], "Br1": [0.09, -0.09], "Br2": [0.11, -0.11], "Br3": [0.1, -0.1], "Br5": [0.05, -0.05]}, "list_of_orders": [{"order": "the ground state's order (spins opposed in none of the Cu–Cu pairs at 4.20 Å and all at 6.83 Å)", "energy_meV_per_magnetic_atom": -4.8}, {"order": "spins opposed in none of the Cu–Cu pairs at 4.20 Å, all of the Ag–Cu pairs at 6.67 Å and all of the Cu–Cu pairs at 6.83 Å", "energy_meV_per_magnetic_atom": -0.1}, {"order": "parallel spins", "energy_meV_per_magnetic_atom": 0}]}, "ground_state": {"method": "r²SCAN+U+rVV10", "program": "dft", "energy_above_hull_meV_per_atom": 33}, "notes_on_the_results": {"notes": ["By their coarse meshes of k-points, the list's energies can be several meV off.", "The crystal's relaxation moved far from the starting structure.", "Spins are parallel out to 4.20 Å, and opposed in all of the Cu–Cu pairs at 6.83 Å and in all at 8.02 Å. The spins form (010) layers 2.4 to 7.1 Å apart, two up and two down.", "This is the lowest state found from 20 collinear starts. The list's distances and energies, per Cu, are from rougher runs with fewer k-points, on the structure relaxed from parallel spins. With the full k-points, and relaxed only where that promised a gain, this state lies 4.1 meV per Cu below parallel spins. Relaxing this order promised next to no gain, so its structure is the one to which the parallel start relaxed. The list leaves out further states, from +3.6 up.", "The electrons with a U may settle in several states, and this is the lowest that a search found in this cell.", "The crystal comes out as a metal with its U, which suits insulators: a U favours moments, and an order of charges or orbitals that would open a gap can be missed."]}}